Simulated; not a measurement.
{"step": "In–O + NH₃ → In–NH₂ + H–O", "site": "one of the stack's own In–O bonds", "place": "3.3 Å into the amorphous InGaZnO₄ from interface 2, amorphous InGaZnO₄ over amorphous Al₂O₃", "stack": "amorphous Al₂O₃ on amorphous InGaZnO₄", "series": ["the reactions of one bond (at In22–O77, one of the stack's own In–O bonds) in a stack of amorphous Al₂O₃ on amorphous InGaZnO₄, by the reagent"], "model": "The clean cell has 270 atoms and is 11.0 × 11.0 Å in the plane. It repeats 14 Å of amorphous InGaZnO₄ and 11 Å of amorphous Al₂O₃, with no vacuum. The periodic stack has 14 Å of amorphous InGaZnO₄ and 11 Å of amorphous Al₂O₃, with two abrupt interfaces and no hydrogen. Both glasses were melted and quenched together, with walls to keep their cations from mixing, on the learned potential NEP89, and then annealed on the learned potential PET-MAD, while a restraint kept the layers from polarising along the normal. This one was chosen from 8 that r²SCAN relaxed, by their energies, gaps, built-in fields and odd coordinations. r²SCAN aged it by keeping whichever of 630 local disturbances lowered it, and relaxed its atoms and its period at a fixed area. The disorder of so small a cell leaves a built-in field of about 0.4 V/nm in the amorphous InGaZnO₄, in r²SCAN. It is one model of many possible local structures.", "method": "Plane-wave PAW DFT in our DFT code, with waves that fade out about a cutoff of 510 eV and end at 561, the one k-point (¼, ¼, ¼) and 0.01 eV of Gaussian smearing. A model of springs sketched routes for this step, with its possible partners and the sides from which they meet. PET-MAD and another learned potential followed those, and proposed 2 routes. The meta-GGA r²SCAN took a single point at each one's top, and relaxed the ends of each, with all atoms free in a fixed lattice. It ran a climbing-image nudged elastic band of five inner images on 1 of them. That path dipped under an end, so it was run again from the dip. The screened hybrid HSE06 then relaxed that route's ends and band again. The values in the double range-separated hybrid HISS are single points on HSE06's structures. The values in r²SCAN+rVV10 and the GGA RPBE are single points on r²SCAN's structures. The periodic images of each stage's fitted dipole are removed by this study's own model of layered dielectrics. Every functional's start, top and end were solved with a search for lower electronic states. This is one step at one site of one model, and another mechanism can be lower. The energies have no vibrations, tunnelling or temperature.", "known_errors": "Against 10 measured activation energies of H₂'s reaction with dangling bonds and of the H's loss, with zero-point terms, HSE06 was 0.35 eV off on average (16% of their size). That missed our marks, but beat predicting no change between like cases. The others' mean misses were: HISS 0.36 eV (17%), r²SCAN 0.39 eV (18%). At the Si and Ge of a channel, its barriers counted from H₂ in the gas were on average 0.33 eV too low (21%), and its energies to free an H atom 0.48 eV too high (18%). Some of the measured barriers count from H₂ dissolved in the oxide, which could move that first error by 0.1 eV (6%) either way. Those are all in Si, SiGe, SiC or SiO₂, and no other material's, passivant's or step's energy was checked. In 162 cases drawn at random, a wider search from another seed found a top over 0.1 eV lower in r²SCAN for 11, by up to 1.05 eV (65% of its barrier). In 124 cases, VASP's r²SCAN barrier on the same structures differed by 0.01 eV on average (0.9%).", "notes": ["The two paths differ in whether O82–Al149, O82–Al176 and Zn48–O67 change, so some of the functionals' spread may come from that."], "conventions": "The reaction energy is the end's less the start's. Each is this route's own local minimum, with the reactants or the products side by side, and their lowest form can lie well under it. Atoms keep their numbers in the clean stack, but for added ones and the site's own H, which follow those, and z runs across the layers. Each near atom is given in one periodic image, so a bond may cross the cell's edge. An IAO charge is an atom's charge in our DFT code's intrinsic atomic orbitals.", "bonds_in_HSE06": {"broken": ["Ga17–O131", "In21–O72", "In22–O77", "In24–O248", "O82–Al149", "N271–H274"], "formed": ["In22–N271", "In24–O231", "In34–O121", "O77–H274", "O82–Al176"]}, "barrier_eV": {"HSE06": 0.97, "HISS": 0.99, "r²SCAN": 0.98, "r²SCAN+rVV10": 0.97, "RPBE": 1.02}, "reverse_barrier_eV": {"HSE06": 0.51, "HISS": 0.51, "r²SCAN": 0.49, "r²SCAN+rVV10": 0.49, "RPBE": 0.55}, "reaction_energy_eV": {"HSE06": 0.45, "HISS": 0.49, "r²SCAN": 0.49, "r²SCAN+rVV10": 0.48, "RPBE": 0.47}, "eV over the neutral site alone and NH₃ in the gas": {"start": {"HSE06": 0.42, "HISS": 0.24, "r²SCAN": 0.13, "r²SCAN+rVV10": -0.2, "RPBE": 1.26}, "top": {"HSE06": 1.39, "HISS": 1.24, "r²SCAN": 1.11, "r²SCAN+rVV10": 0.77, "RPBE": 2.28}, "end": {"HSE06": 0.88, "HISS": 0.73, "r²SCAN": 0.62, "r²SCAN+rVV10": 0.28, "RPBE": 1.74}}, "agreement_of_the_functionals": {"spread_of_the_barrier": "0.05 eV, or 5% of HSE06's barrier", "all_give_the_reaction_energy_one_sign": true}, "paths": {"HSE06": {"distance_along_it_angstrom": [0.0, 1.37, 2.94, 4.18, 5.44, 6.85, 8.32], "uncorrected_energy_eV": [0.0, 0.2, 0.88, 0.83, 0.96, 0.58, 0.45], "lengths_angstrom": {"Ga17–O131": [2.23, 2.29, 2.36, 2.53, 2.83, 2.65, 2.58], "In21–O72": [2.46, 2.72, 2.78, 2.55, 2.36, 2.39, 2.88], "In22–O77": [2.3, 2.56, 2.85, 3.07, 3.24, 2.92, 2.92], "In22–N271": [3.27, 3.19, 2.55, 2.28, 2.21, 2.19, 2.19], "In24–O231": [3.24, 2.43, 2.28, 2.24, 2.21, 2.22, 2.21], "In24–O248": [2.28, 3.2, 3.19, 3.14, 3.17, 3.23, 3.32], "In34–O121": [2.92, 2.49, 2.42, 2.42, 2.39, 2.39, 2.35], "O77–H274": [2.26, 1.99, 1.26, 0.99, 0.96, 0.99, 1.01], "O82–Al149": [2.21, 2.45, 2.57, 2.14, 2.06, 2.05, 2.57], "O82–Al176": [2.49, 2.26, 2.14, 2.57, 2.63, 2.65, 2.14], "N271–H274": [1.01, 1.01, 1.22, 1.67, 2.2, 3.53, 3.68]}}, "r²SCAN": {"distance_along_it_angstrom": [0.0, 1.26, 2.76, 3.82, 5.05, 6.34, 7.67], "uncorrected_energy_eV": [0.0, 0.21, 0.83, 0.86, 0.97, 0.59, 0.5], "lengths_angstrom": {"Ga17–O131": [2.23, 2.28, 2.35, 2.47, 2.8, 2.69, 2.54], "In21–O72": [2.42, 2.59, 2.63, 2.44, 2.34, 2.37, 2.73], "In22–O77": [2.32, 2.56, 2.87, 3.04, 3.24, 2.86, 2.88], "In22–N271": [3.22, 3.15, 2.54, 2.29, 2.22, 2.19, 2.2], "In24–O231": [3.19, 2.45, 2.31, 2.26, 2.22, 2.22, 2.22], "In24–O248": [2.28, 3.11, 3.1, 3.05, 3.12, 3.17, 3.24], "In34–O121": [2.87, 2.48, 2.41, 2.42, 2.38, 2.38, 2.35], "Zn48–O67": [2.93, 2.74, 2.59, 2.64, 2.66, 2.55, 2.29], "O77–H274": [2.3, 1.97, 1.36, 1.0, 0.96, 0.99, 1.02], "N271–H274": [1.01, 1.01, 1.15, 1.66, 2.2, 3.46, 3.71]}}}, "hydrogen's_vibrations_in_r²SCAN": {"moving_atoms_with_all_others_held": ["H274"], "harmonic_modes_per_cm": {"start": [943, 1175, 3422], "top": ["243i", 969, 3616], "end": [982, 1243, 2589]}, "zero_point_energy_to_add_eV": {"barrier": {"H": -0.059, "D": -0.042}, "reverse_barrier": {"H": -0.014, "D": -0.01}, "reaction_energy": {"H": -0.045, "D": -0.032}}}, "rates": {"about": "Estimates as (kT/h) exp(−barrier/kT), with any zero-point term above, and with no entropy or tunnelling. They are for atoms that already lie as at that end, so the supply of a reactant isn't in them. A barrier under 0.15 eV has none, nor has a path with no top between its ends, or an end that is held or that lies over a dip. The isotope ratio is from the harmonic partition functions of the modes above. An error of 0.1 eV is a factor of 18 at 125 °C, and of 6 at 400 °C.", "forward at 125 °C": {"log10_per_second": {"HSE06": 1.4, "HISS": 1.1, "r²SCAN": 1.3, "r²SCAN+rVV10": 1.4, "RPBE": 0.8}, "spread_in_decades": 0.6, "rate_over_that_with_D_for_every_moving_H": 1.7}, "forward at 400 °C": {"log10_per_second": {"HSE06": 6.3, "HISS": 6.2, "r²SCAN": 6.3, "r²SCAN+rVV10": 6.3, "RPBE": 6.0}, "spread_in_decades": 0.3, "rate_over_that_with_D_for_every_moving_H": 1.5}, "reverse at 125 °C": {"log10_per_second": {"HSE06": 6.6, "HISS": 6.6, "r²SCAN": 6.9, "r²SCAN+rVV10": 6.9, "RPBE": 6.1}, "spread_in_decades": 0.8, "rate_over_that_with_D_for_every_moving_H": 1.2}, "reverse at 400 °C": {"log10_per_second": {"HSE06": 9.4, "HISS": 9.4, "r²SCAN": 9.6, "r²SCAN+rVV10": 9.6, "RPBE": 9.1}, "spread_in_decades": 0.5, "rate_over_that_with_D_for_every_moving_H": 1.2}}, "electrons_in_HSE06": {"gap of amorphous InGaZnO₄, eV": 2.62, "start": {"iao_charges": {"N271": -0.73, "H272": 0.32, "H273": 0.29, "H274": 0.3, "In22": 1.21, "O77": -0.86}}, "top": {"iao_charges": {"N271": -0.84, "H272": 0.29, "H273": 0.28, "H274": 0.36, "In22": 1.17, "O77": -0.73}}, "end": {"iao_charges": {"N271": -0.83, "H272": 0.28, "H273": 0.28, "H274": 0.36, "In22": 1.19, "O77": -0.77}}}, "ends_in_HSE06": {"start": [{"atom": "N271", "bonds_angstrom": {"H274": 1.01, "H273": 1.023, "H272": 1.027, "In34": 2.177}, "bond_angles_degrees": [104.6, 106.1, 107.7, 111.9, 112.0, 114.4]}, {"atom": "H272", "bonds_angstrom": {"N271": 1.027}}, {"atom": "H273", "bonds_angstrom": {"N271": 1.023}}, {"atom": "H274", "bonds_angstrom": {"N271": 1.01}}, {"atom": "In22", "bonds_angstrom": {"O231": 2.072, "O203": 2.098, "O131": 2.151, "O64": 2.224, "O77": 2.301, "O65": 2.453}}, {"atom": "O77", "bonds_angstrom": {"Ga15": 1.829, "In28": 2.195, "In22": 2.301}, "bond_angles_degrees": [101.7, 102.4, 147.3]}], "end": [{"atom": "N271", "bonds_angstrom": {"H272": 1.01, "H273": 1.013, "In34": 2.152, "In22": 2.187}, "bond_angles_degrees": [104.0, 105.0, 106.6, 111.9, 114.3, 114.6]}, {"atom": "H272", "bonds_angstrom": {"N271": 1.01}}, {"atom": "H273", "bonds_angstrom": {"N271": 1.013}}, {"atom": "H274", "bonds_angstrom": {"O77": 1.009}}, {"atom": "In22", "bonds_angstrom": {"O203": 2.091, "O131": 2.121, "O231": 2.147, "N271": 2.187, "O64": 2.218}}, {"atom": "O77", "bonds_angstrom": {"H274": 1.009, "Ga15": 1.898, "In28": 2.21}, "bond_angles_degrees": [94.8, 108.6, 122.8]}]}, "near_atoms_in_HSE06_angstrom": {"start": {"H274": [-1.29, -1.73, -0.01], "O77": [0.43, -0.26, 0.07], "H272": [-1.71, -3.23, -0.48], "N271": [-1.22, -2.71, 0.26], "O131": [-1.21, 2.25, 1.41], "H273": [-0.23, -2.95, 0.31], "Ga15": [2.0, 0.46, 0.66], "In22": [-0.99, 0.15, 1.83], "Zn46": [-1.42, 0.41, -1.78], "In28": [1.13, -1.68, -1.45], "O114": [-0.74, -1.35, -2.27], "O65": [-2.5, 0.44, -0.09], "Zn45": [0.53, 2.97, 1.19], "O128": [0.67, 2.98, -0.76], "O63": [3.08, -1.06, 1.06], "O203": [0.4, -0.73, 3.13], "O88": [2.95, 1.17, -0.74], "O76": [1.46, -3.22, 0.01], "O92": [-0.82, 2.13, -2.91], "O231": [-2.52, -1.15, 2.35], "Ga20": [2.47, -2.84, 1.52], "Zn51": [2.6, 3.1, -0.81], "O64": [-1.59, 1.27, 3.66], "Al181": [-1.76, -2.61, -2.95], "In34": [-2.27, -3.21, 2.09], "O67": [-0.51, -3.84, 2.91], "O135": [-2.64, -3.66, -1.87], "Ga17": [-2.61, 2.67, 3.09], "In21": [0.4, -2.54, 4.31], "O256": [-3.99, -3.06, 0.69], "Zn48": [0.0, -5.47, 0.33], "O121": [-1.94, -5.48, 0.27], "In24": [-4.52, -2.43, 4.55], "Ga5": [-2.71, 5.39, -1.44], "O72": [1.77, -1.77, 6.2], "O248": [4.39, -3.06, 5.22], "Al176": [3.81, 4.51, -9.46], "Al149": [2.73, 4.21, 11.62], "O82": [3.35, 4.47, -11.91]}, "top, those over 0.1 Å from the start": {"H274": [0.0, 0.0, 0.0], "O77": [0.88, -0.06, -0.37], "H272": [-1.31, -1.67, -0.18], "N271": [-0.97, -1.82, 0.76], "O131": [-1.04, 1.69, 1.12], "H273": [-0.06, -2.26, 0.68], "Ga15": [2.28, 0.54, 0.72], "In22": [-1.12, -0.13, 2.17], "Zn46": [-1.55, 0.38, -1.94], "In28": [1.17, -1.8, -1.56], "O65": [-2.84, 0.37, -0.34], "Zn45": [0.45, 2.85, 1.15], "O128": [0.79, 2.91, -0.78], "O203": [0.44, -0.72, 3.37], "O88": [3.25, 1.17, -0.69], "O231": [-2.79, -1.29, 2.62], "Ga20": [2.51, -2.93, 1.49], "In34": [-2.16, -3.34, 1.78], "O67": [-0.43, -3.9, 2.75], "Ga17": [-2.74, 2.59, 3.2], "Zn48": [0.12, -5.25, 0.42], "O121": [-1.9, -5.28, 0.4], "In24": [-3.89, -2.21, 4.3], "Ga5": [-2.62, 5.47, -1.36], "O72": [1.75, -1.87, 6.08], "O248": [4.26, -3.24, 5.23], "O82": [3.33, 4.46, -12.02]}, "end, those over 0.1 Å from the start": {"H274": [0.66, 1.05, -0.78], "O77": [0.72, 0.12, -0.38], "H272": [-1.34, -1.79, -0.33], "N271": [-1.04, -1.9, 0.63], "O131": [-1.15, 1.96, 1.2], "H273": [-0.12, -2.31, 0.6], "Ga15": [2.24, 0.52, 0.69], "In22": [-1.18, -0.07, 1.83], "Zn46": [-1.62, 0.32, -1.8], "In28": [1.15, -1.69, -1.57], "O65": [-2.78, 0.4, -0.17], "Zn45": [0.46, 2.91, 1.12], "O128": [0.79, 2.72, -0.83], "O88": [3.23, 1.17, -0.7], "O231": [-2.78, -1.3, 2.55], "O64": [-1.68, 1.2, 3.58], "In34": [-2.22, -3.35, 1.69], "O67": [-0.4, -4.0, 2.51], "Ga17": [-2.72, 2.6, 3.14], "In21": [0.25, -2.62, 4.07], "O256": [-4.09, -3.08, 0.68], "Zn48": [0.06, -5.15, 0.54], "O121": [-1.97, -5.29, 0.39], "In24": [-3.87, -2.21, 4.24], "Ga5": [-2.65, 5.47, -1.37], "O72": [1.74, -1.66, 6.34], "O248": [4.12, -3.15, 5.29], "Al176": [3.79, 4.52, -9.57], "Al149": [2.67, 4.2, 11.51], "O82": [3.38, 4.47, -11.67]}}, "run_times": ["r²SCAN relaxation in our DFT code (270 atoms): 71 s on 16 vCPUs (AMD EPYC).", "r²SCAN single point with a search for lower states in our DFT code, 4 runs (270 to 274 atoms): 135 to 480 s each on 16 vCPUs (AMD EPYC, Intel Xeon).", "sketches of the reaction's routes from a model of springs: 4 s on 2 vCPUs (AMD EPYC).", "searches for saddles and their ends with a learned potential, and not DFT (274 atoms): 41 s on one shared H100.", "r²SCAN single point in our DFT code, 2 runs (274 atoms): 49 to 122 s each on 16 vCPUs (AMD EPYC, Intel Xeon).", "r²SCAN relaxation of a reaction's end in our DFT code, 6 runs (274 atoms): 77 to 295 s each on 16 vCPUs (AMD EPYC, Intel Xeon).", "search of the reaction's routes with the learned potential PET-MAD (274 atoms): 1,000 s on 16 vCPUs (AMD EPYC).", "r²SCAN elastic band in our DFT code, 2 runs (274 atoms): 1,032 to 2,154 s each on 16 vCPUs (AMD EPYC, Intel Xeon).", "HSE06 relaxation in our DFT code (270 atoms): 19 s on one H200.", "HSE06 single point with a search for lower states in our DFT code, 4 runs (270 to 274 atoms): 35 to 40 s each on one H200.", "HSE06 relaxation of a reaction's end in our DFT code, 2 runs (274 atoms): 16 to 18 s each on one H200.", "HSE06 elastic band in our DFT code (274 atoms): 92 s on one H200.", "HISS single point with a search for lower states in our DFT code, 3 runs (274 atoms): 53 to 95 s each on one H200.", "HISS single point with a search for lower states in our DFT code (270 atoms): 63 s on one H100.", "RPBE single point with a search for lower states in our DFT code, 4 runs (270 to 274 atoms): 80 to 187 s each on 16 vCPUs (AMD EPYC, Intel Xeon).", "r²SCAN+rVV10 single point with a search for lower states in our DFT code, 4 runs (270 to 274 atoms): 106 to 389 s each on 16 vCPUs (AMD EPYC, Intel Xeon).", "r²SCAN displacements of hydrogen in our DFT code, 3 runs (274 atoms): 162 to 261 s each on 16 vCPUs (AMD EPYC, Intel Xeon)."]}